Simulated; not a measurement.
{"material": "amorphous Co₉₀Zr₁₀", "nominal_atomic_percent": {"Co": 90.0, "Zr": 10.0}, "how_its_cells_were_made": "The learned potential PET-OMat-S 1.0 cooled 4 melts of about 100 atoms (starting temperature 1700 to 1800 K) at 13 to 43 K/ps, with its pressure corrected to DFT's, to 45% of their starting temperature, and then to 300 K in a few ps. VASP, in r²SCAN at one k-point, with collinear spin from a ferromagnetic start, then relaxed each glass's atoms and volume at 0 K. So fast a quench leaves more disorder than a real glass has, and the composition may really crystallise or unmix.", "cell": "Number 3 of 4. One cell's values scatter about the glass's.", "atoms_in_the_cell": {"Co": 90, "Zr": 10}, "structure": {"method": "A learned potential's quench, relaxed in r²SCAN by VASP.", "cubic_cell_side_angstrom": 10.634, "positions_angstrom": {"Co": [[2.94, 8.32, 7.35], [5.48, 5.47, 5.93], [6.13, 9.44, 10.29], [7.49, 6.83, 6.14], [9.03, 2.93, 5.36], [8.89, 8.39, 7.57], [1.97, 5.11, 4.0], [3.38, 0.99, 2.02], [1.03, 1.16, 2.81], [2.16, 9.5, 9.63], [4.69, 9.92, 5.71], [9.41, 8.15, 5.29], [2.63, 0.28, 4.3], [9.81, 8.0, 2.84], [3.74, 5.36, 1.46], [4.46, 5.29, 3.73], [3.13, 1.05, 8.61], [3.75, 2.62, 0.04], [0.06, 9.25, 8.69], [0.15, 3.31, 3.58], [5.08, 7.72, 6.8], [0.66, 8.43, 6.58], [2.21, 7.0, 0.52], [5.64, 10.37, 1.67], [10.35, 0.06, 10.6], [8.56, 9.83, 4.03], [7.41, 1.16, 2.89], [4.91, 0.97, 3.83], [5.79, 3.67, 7.45], [3.78, 5.74, 7.7], [9.74, 1.94, 1.61], [7.81, 2.99, 0.68], [7.77, 8.9, 1.62], [8.65, 5.2, 10.48], [1.81, 2.52, 7.17], [2.57, 2.75, 4.09], [7.06, 9.04, 5.92], [6.7, 8.19, 8.33], [8.12, 6.13, 1.92], [10.02, 3.01, 10.19], [9.52, 1.27, 3.91], [0.66, 0.93, 8.64], [6.22, 4.37, 2.22], [7.11, 10.43, 7.8], [7.95, 3.6, 8.87], [6.9, 5.52, 4.08], [4.07, 0.12, 10.51], [9.66, 10.24, 2.09], [6.21, 5.88, 8.11], [7.67, 7.66, 3.75], [4.18, 3.26, 2.59], [5.71, 2.05, 1.46], [0.6, 4.07, 5.86], [9.82, 4.44, 1.63], [0.63, 5.24, 10.35], [0.95, 7.39, 4.28], [3.5, 6.6, 5.37], [5.4, 1.24, 6.99], [10.01, 4.79, 8.45], [1.54, 7.04, 8.78], [5.4, 7.6, 4.52], [4.07, 9.35, 3.27], [8.8, 1.23, 9.14], [6.33, 9.64, 3.71], [3.31, 4.15, 5.97], [8.35, 6.36, 8.52], [2.97, 5.01, 9.92], [9.99, 6.36, 6.83], [10.05, 2.7, 7.55], [8.24, 3.43, 3.08], [2.63, 8.75, 5.06], [3.8, 8.81, 1.06], [7.24, 7.17, 10.42], [3.78, 3.3, 8.34], [0.76, 6.17, 2.19], [3.04, 7.17, 3.03], [7.81, 0.5, 0.67], [1.56, 6.26, 6.29], [1.77, 1.06, 0.25], [0.41, 9.89, 4.46], [1.96, 10.49, 6.82], [8.4, 9.5, 9.63], [3.5, 1.63, 5.96], [4.66, 9.9, 8.17], [7.6, 2.14, 7.11], [7.96, 4.59, 6.66], [1.59, 2.98, 9.49], [0.79, 1.63, 5.31], [1.62, 4.74, 7.98], [7.06, 0.7, 5.29]], "Zr": [[5.74, 4.63, 10.32], [9.56, 5.58, 4.33], [5.64, 7.25, 1.9], [1.71, 3.52, 1.49], [5.96, 3.1, 4.78], [6.04, 1.58, 9.5], [9.99, 7.61, 0.12], [9.56, 0.13, 6.52], [4.34, 7.5, 9.56], [1.5, 9.27, 2.02]]}}, "density": {"method": "The volume that VASP's r²SCAN gave after the learned potential's quench.", "known_error": "Against 31 measured amorphous metals it was 3% high on average, and its root-mean-square error in a change was 9%.", "g_per_cm3": 8.58}}